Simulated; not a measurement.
{"formula": "YSF", "space_group": "C2/m", "property": "relaxed structure and formation energy", "method": {"name": "r²SCAN", "program": "dft", "known_error": "On oxides and halides in our tests, it missed measured formation enthalpies by 0.07 eV per atom and volumes by 1% on average. Its competing phases and elements may have used any of our builds. Put on one zero, their energies agreed within 0.13 meV per atom in nine of ten, but about one magnetic run in fifty ended in another state."}, "notes": ["A learned potential took the relaxation's first steps, and DFT finished it. No distortion of lower symmetry was looked for, except any that an order of spins or orbitals brings, so the crystal may be unstable against one.", "The hull is built from a list of measured and predicted phases of these elements, in the same method. Most of those were relaxed by a learned potential and then loosely by DFT, which in a few left the potential's cell as it was.", "In our tests the cohesive energies of 22 transition metals missed by 0.4 eV per atom on average, and a compound carries its elements' errors in proportion.", "The gap in r²SCAN is typically 20 to 30% too narrow, by our tests."], "values": {"formation_energy_eV_per_atom": -3.279, "energy_above_hull_meV_per_atom": 70, "cohesive_energy_eV_per_atom": 5.93, "band_gap_eV": 3.3, "gap_is_direct": true, "least_direct_gap_eV": 3.3, "density_g_per_cm3": 3.99, "volume_Å3_per_atom": 19.43, "magnetic_order": "none", "dimensions_of_bonding": 3, "is_polar": false, "nearest_neighbours_Å": {"Y–F": 2.31, "Y–S": 2.73}, "neighbours": {"Y": "3 F (1 at 2.31 and 2 at 2.32 Å) and 4 S (1 at 2.73, 1 at 2.74 and 2 at 2.77 Å)", "S": "4 Y (1 at 2.73, 1 at 2.74 and 2 at 2.77 Å)", "F": "3 Y (1 at 2.31 and 2 at 2.32 Å)"}, "shortest_distances_of_other_pairs_Å": {"Y–Y": 3.81}, "lowest_mixture_of_other_formulas": [{"formula": "Y2S3", "space_group": "Ia-3", "share_of_atoms": 0.556, "formation_energy_eV_per_atom": -2.408, "structure_is_by_analogy": true}, {"formula": "YF3", "space_group": "Pnma", "share_of_atoms": 0.444, "formation_energy_eV_per_atom": -4.486, "structure_is_from": "the Materials Project"}], "energy_above_that_mixture_meV_per_atom": 53}, "measured": ["Measured on YSF (hexagonal β, P63/mmc): density 3.93 g/cm³ (293 K, directly measured, not X-ray, direct density measurement).", "Measured on YSF (P63/mmc): volume 19.75 Å³/atom (diffraction)."], "structure": {"cell": {"a": 9.191, "b": 3.932, "c": 6.689, "beta": 105.28}, "sites": [["Y", "4i", 0.199, 0, 0.2472], ["S", "4i", 0.109, 0, 0.8247], ["F", "4i", 0.3397, 0, 0.5886]], "relaxed_in": "r²SCAN", "before_relaxation": {"source": "a calculated one from the Alexandria database", "space_group": "C2/m", "cell": {"a": 9.202, "b": 3.958, "c": 6.777, "beta": 105.11}, "sites": [["Y", "4i", 0.1994, 0, 0.2456], ["S", "4i", 0.1096, 0, 0.8289], ["F", "4i", 0.3401, 0, 0.5893]]}}, "notes_on_the_results": {"notes": ["Through its 4 S and 3 F, Y shares edges with 7 Y, and corners with 4 Y.", "The formation energy is relative to hcp Y (ferromagnetic in r²SCAN, unlike the real metal; the moments lower that metal by about 40 meV per Y atom), orthorhombic S₈ and F₂ molecules.", "The crystal lies 70 meV per atom above another structure of this formula, one from the Materials Project in space group P4/nmm. That structure has a formation energy of −3.349 eV per atom and 16.2 Å³ per atom, and is listed with 6 atoms in its primitive cell. On its own mesh of k-points, that structure's gap is 1.8 eV in r²SCAN. The Materials Project or the COD lists a sample in that space group.", "The Y₂S₃ in the mixture lies 9 meV per atom below a measured form, which is in space group P2_1/m (COD 4030479).", "No moments survive from a start with parallel spins.", "The band gap is direct, at the zone-boundary point k = (1, 0, 0). Here k is in the reciprocal axes of the conventional cell."]}, "run_times": {"relaxation_and_ground_state": ["The learned potential PET-MAD, first guess at the structure, which DFT may not use (6 atoms): 9 s on 4 vCPUs (AMD EPYC).", "r²SCAN single point, 2 runs (6 atoms): 5 s (384 k-points) and 10 s (100 k-points, spin-polarised) on 4 vCPUs.", "r²SCAN relaxation (6 atoms, 100 k-points, 6 steps): 6 s on 4 vCPUs (AMD EPYC).", "r²SCAN single point with band energies, 2 runs (6 atoms, 100 k-points): 3 s (bands at 5 k-points) and 6 s (bands at 154 k-points) on 4 vCPUs (AMD EPYC).", "Together these used 2.6 vCPU-minutes."]}}